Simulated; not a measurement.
{"formula": "InVO4", "space_group": "Cmcm", "property": "relaxed structure and ground state", "method": {"name": "PBE", "program": "dft", "in_general": "The crystal is relaxed with density functional theory in a plane-wave PAW code, using PBE, a GGA functional, with spin. DFT starts from a learned potential's guess (PET-MAD or PET-OMat) where that lies near the starting structure, and from the starting structure too where the guess goes far. A few collinear magnetic orders are tried wherever a moment survives, and the relaxation keeps the starting symmetry unless such an order lowers it. All this is at 0 K, for perfectly ordered crystals, without zero-point energy, spin–orbit coupling, a Hubbard U or long-range dispersion forces."}, "values": {"volume_Å3_per_atom": 14.15, "density_g_per_cm3": 4.49, "formation_energy_eV_per_atom": -2.053, "band_gap_eV": 3.0, "least_direct_gap_eV": 3.04, "magnetic_order": "none"}, "structure": {"cell": {"a": 5.79, "b": 8.702, "c": 6.741}, "sites": [["In", "4a", 0, 0, 0], ["V", "4c", 0, 0.3568, 0.25], ["O", "8f", 0, 0.2455, 0.0484], ["O", "8g", 0.2435, 0.9716, 0.25]], "relaxed_in": "PBE", "starting_structure": "a measured one from the Crystallography Open Database", "before_relaxation": {"space_group": "Cmcm", "cell": {"a": 5.765, "b": 8.542, "c": 6.592}, "sites": [["In", "4a", 0, 0, 0], ["V", "4c", 0, 0.3626, 0.25], ["O", "8f", 0, 0.2503, 0.0434], ["O", "8g", 0.2407, 0.9787, 0.25]]}}, "measured": ["Measured at an unlisted temperature: a = 5.765 Å, b = 8.542 Å and c = 6.592 Å (Touboul and Tolédano, Acta Crystallographica B 36, 240, 1980; COD 2106117). The relaxed volume is 4.6% larger. In the measured cell, the relaxed fractional coordinates put every atom within 0.07 Å of its measured place."], "notes_on_the_results": {"notes": ["Relaxed InVO₄: space group Cmcm, 12 atoms in the primitive cell, 14.15 Å³ per atom, 4.49 g/cm³", "Neighbours: In has 6 O (2 at 2.16 and 4 at 2.21 Å) [InO₆ octahedron, angles 79 to 101°]. V has 4 O (2 at 1.67 and 2 at 1.79 Å) [VO₄ tetrahedron]. O1 has 1 V at 1.67 Å and 1 In at 2.16 Å (V–O–In 134°). O2 has 1 V at 1.79 Å and 2 In at 2.21 Å. The shortest In–In distance is 3.37 Å and In–V 3.53 Å.", "Formation energy: −2.053 eV per atom, from tetragonal In (space group I4/mmm), bcc V (space group Im-3m) and O₂ molecules.", "Magnetism: no moments survive from a start with parallel spins.", "Band gap (PBE): 3.00 eV, indirect, from Γ to a point near k = (0.22, 1, 0). The least direct gap is 3.04 eV, at the zone-boundary point k = (0, 1, 0). Here k is in the reciprocal axes of the conventional cell."]}, "run_times": {"this_calculation": ["PBE single point, 2 runs (12 atoms): 12 s (60 k-points, spin-polarised) and 15 s (240 k-points) on 4 vCPUs (Intel Xeon).", "PBE relaxation (12 atoms, 60 k-points, 7 steps): 29 s on 4 vCPUs (Intel Xeon).", "PBE single point with band energies, 2 runs (12 atoms, 60 k-points): 4 s (bands at 16 k-points) and 11 s (bands at 78 k-points) on 4 vCPUs (Intel Xeon).", "Together these used 4.7 vCPU-minutes."]}}